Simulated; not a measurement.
{"formula": "C4H6NiO6", "space_group": "P2_1/c", "property": "altermagnetism and spin splitting", "method": {"name": "r²SCAN+U+rVV10 (U = 2.4 eV on Ni)", "program": "dft", "known_error": "Its classing of a given order agreed with a second analysis for all 137 antiferromagnets in our tests, and r²SCAN overstated the largest splitting by 40% in the one metal that we set against photoemission (Yang et al., arXiv:2405.12575)."}, "notes": ["These values belong to the calculated collinear order, which may well not be the real one, and another order would have others.", "A mean splitting is over a k-mesh with points where symmetry allows no splitting, which in our tests made it typically 5% too low, and can hide most of a small one.", "The remaining notes are on the crystal's structure and ground state.", "In our tests on oxides of divalent Mn or Ni, the gap in r²SCAN with a U was mostly too narrow, by up to 1.8 eV.", "r²SCAN+U+rVV10 can choose the wrong magnetic order, or give one to a crystal that really has none."], "caution": "Some of these results are doubtful; see the notes after them.", "values": {"is_altermagnet": true, "largest_spin_moment_within_a_sphere_μB": 1.71, "wave_type": "d", "mean_splitting_in_the_top_1_eV_of_filled_states_eV": 0.019, "mean_splitting_in_the_bottom_1_eV_of_empty_states_eV": 0.009, "largest_splitting_in_those_filled_states_eV": 0.121, "is_clearly_below_other_sorts_of_order": false, "best_other_order_less_best_altermagnet_meV_per_magnetic_atom": 0.0}, "structure": {"cell": {"a": 4.978, "b": 6.894, "c": 8.951, "beta": 108.45}, "sites": [["Ni", "2a", 0, 0, 0], ["H", "4e", 0.2088, 0, 0.4163], ["H", "4e", 0.3472, 0.1851, 0.3234], ["H", "4e", 0.4695, 0.198, 0.0668], ["C", "4e", 0.0985, 0.7026, 0.2162], ["C", "4e", 0.1988, 0.1548, 0.3879], ["O", "4e", 0.1984, 0.617, 0.3473], ["O", "4e", 0.239, 0.6739, 0.6691], ["O", "4e", 0.265, 0.2332, 0.0289]], "relaxed_in": "r²SCAN+U+rVV10 (U = 2.4 eV on Ni)", "starting_structure": "a measured one from the Crystallography Open Database"}, "ground_state": {"method": "r²SCAN+U+rVV10", "program": "dft", "energy_above_hull_meV_per_atom": 146, "magnetic_order": "antiferromagnetic"}, "notes_on_the_results": {"notes": ["In the calculated order, spins are parallel out to 4.98 Å, and opposed in all of the Ni–Ni pairs at 5.65 Å and in all at 6.53 Å. The real crystal's pattern can be another.", "It is an altermagnet, of d-wave type. No translation or inversion takes one spin's atoms to the other's, but a twofold screw rotation does. So the two spins' bands are split, with a sign that changes across two surfaces through Γ. Of the orders that were searched, the best that isn't an altermagnet lies within 0.5 meV per Ni of it, which is too close to rank. That compares the best order of each sort on the structure and k-points of the search's rougher runs, and so leaves out what each gains by relaxing. An order that alternates from cell to cell is no altermagnet. For each of the 7 distinct ways to double the cell, the one that is most like this order was also run, with no atom moved from this order's own relaxed structure. The lowest of those, which alternates across the (100) planes, lies within 0.5 meV per Ni of it, which is too close to rank. The energy that is given for the best other order counts the lowest of the doubled cells too.", "The splittings leave out spin–orbit coupling, and are between each band and the same band of the other spin at its k-point. The largest splitting found in the top 1 eV of the filled states is 0.12 eV, between −1.05 and −0.93 eV from the valence top, at a point near k = (0.07, 0.33, −0.2). Bands are paired in order of energy, which understates a splitting where they cross. Here k is in the reciprocal axes of the conventional cell.", "The remaining notes are on the crystal's structure and ground state.", "Its volume ends 10% smaller and its cell's b ends 10% shorter than in the measured structure from which it began. The calculation leaves out thermal and zero-point expansion."]}, "run_times": {"this_property": ["r²SCAN+U+rVV10 single point, 8 runs (spin-polarised): from 20 s (34 atoms, 96 k-points) to 50 s (68 atoms, 48 k-points) on 16 vCPUs (AMD EPYC), summing to 5.0 min."]}}